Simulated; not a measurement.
{"formula": "FeNiCuGe2", "space_group": "Pmma", "property": "Bader charges", "method": {"name": "r²SCAN, with Bader's analysis of the density", "program": "our DFT code", "known_error": "In our tests on over 100 crystals, our DFT code's and VASP's mean charges of an element differed by 0.01 e in the median, and by about 0.3 e at most, in perchlorates, where our DFT code's match a calculation with all the electrons."}, "notes": ["A Bader charge is not an oxidation state: in a salt it's usually smaller, and in an alloy it also counts how the atoms share the space.", "Our own script averages the atoms' charges, and gives any maximum of the density on a bond between two like atoms of a non-metal or metalloid to those atoms.", "Electrons between the atoms, as in an electride, count as an atom's unless the density has a maximum there.", "The remaining notes are on the crystal's structure and ground state.", "r²SCAN puts the magnetic metals Cr, Fe and Co too low in energy beside many of their compounds, so one that has been made can seem unstable, most of all where that element is among its competing phases.", "r²SCAN can give a metal moments that are too large, or that the real one lacks, and can choose the wrong order."], "structure": {"cell": {"a": 4.996, "b": 3.875, "c": 6.78}, "sites": [["Fe", "2a", 0, 0, 0], ["Ni", "2e", 0.25, 0, 0.3391], ["Cu", "2d", 0, 0.5, 0.5], ["Ge", "2e", 0.25, 0, 0.6882], ["Ge", "2f", 0.25, 0.5, 0.1283]], "relaxed_in": "r²SCAN", "starting_structure": "a calculated one, made by putting other elements into a structure from the Materials Project or the Crystallography Open Database and relaxing it with the learned potential PET-OMat"}, "values": {"mean_charges_e": {"Fe": 0.21, "Ni": -0.17, "Cu": 0.05, "Ge": -0.04}, "mean_basin_volumes_Å3": {"Fe": 11.1, "Ni": 11.1, "Cu": 11.8, "Ge": 15.8}}, "ground_state": {"method": "r²SCAN", "program": "our DFT code", "energy_above_hull_meV_per_atom": 40, "magnetic_order": "antiferromagnetic"}, "run_times": {"this_property": ["Our DFT code, r²SCAN single point with Bader charges (20 atoms, 350 k-points, spin-polarised): 78 s on 16 vCPUs (AMD EPYC)."]}}